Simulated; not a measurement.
{"material": "amorphous SiO₂/largely crystalline HfO₂ with an oxide layer of 50% W and 50% Yb, at 10.9×10¹⁴ cations/cm²", "family": "thinner and thicker dipole layers between amorphous silica and largely crystalline hafnia", "design": {"dopant": "Yb", "codopant": "W", "share": 50, "cations": 12}, "added_cations_1e14_per_cm2": {"W": 5.44, "Yb": 5.44}, "method": "Learned potentials made this structure. NEP89 quenched the two films, and PET-MAD relaxed them, and then, with every mass set to 25 u, melted the middle of the stack at 5000 K, held it at 3200 K for 4.5 ps, cooled it to 1400 K in 9 ps and then to 100 K, and relaxed it. r²SCAN in VASP at 420 eV (PAW, Γ point, dipole correction) then relaxed it for up to 12 steps, towards 0.12 eV/Å. Atoms tagged 0 stayed where the potentials put them, and those tagged 2 moved as one body. A threshold shift is the vacuum step of a blank, which is the same stack with a layer of HfO₂, less this stack's. The learned potential is poor for open 4f shells, so it melted Lu in place of Yb, and only the DFT relaxation tells the two apart. There Yb is trivalent, with its 4f electrons held in the core, so their levels are left out of the gap. Our DFT code has no PAW file of Eu, Gd or Yb with 4f in the core, so VASP calculated these cells. The undoped ones are our DFT code's. The blank's layer has as many cations as this one. What HSE06 adds to the blank is taken from a blank with eight. No cell was tested for whether bonds still join the silica to the hafnia.", "check_against_measurements": "At this dose the method failed its check. With La, Al and Y, mean shifts from the blank were 0.37 V off, where predicting no shift gives 0.29, though the three came out in the measured order. From the stack with no layer, which wasn't the check's zero, they were 0.20 V off. The measured values were interpolated or scaled from other doses, and the other elements and quantities are unchecked at this one. No measured shift was compared for W. No measured shift was compared for Yb.", "limits": "There is no silicon channel, gate metal or fixed charge, and the layer was put at the interface by hand. The potentials have no explicit long-range electrostatics. PET-MAD's energies favour large dipoles more than r²SCAN's do, so it probably exaggerates differences between layers. The slab's free faces can set its gap. The melt's height is fixed by an assumed volume for each oxide, which the added thickness mostly repeats.", "note": "This is one small glass. Its step scatters from glass to glass by 0.6 to 1.2 V, depending on the layer, so only the mean of many is a prediction. A state's shares are of its weight inside VASP's PAW spheres, and another division would give other shares.", "zero_of_the_shifts": "The blank only adds HfO₂ to HfO₂, which should shift nothing, yet its vacuum step lies 0.41 ± 0.05 V from that of the stack with no layer, for an unknown cause. So the zero of these shifts is unsure by about that much, and those from the blank were mostly more negative than the measured ones. This layer's mean shift is negative from the blank and positive from the stack with no layer, so the calculation doesn't show which way it moves a threshold.", "threshold_shift_of_all_cells_V": {"mean": -0.281, "standard_error": 0.092, "cells": 128, "mean_from_the_stack_with_no_layer": 0.129}, "r2SCAN": {"vacuum_step_hafnia_less_silica_eV": -0.644, "slab_gap_eV": 2.198, "highest_filled_state_shares": {"O": 0.91, "Si": 0.0, "Hf": 0.09, "Yb": 0.0, "W": 0.0}, "lowest_empty_state_shares": {"O": 0.19, "Si": 0.0, "Hf": 0.07, "Yb": 0.02, "W": 0.72}, "threshold_shift_V": -0.826, "largest_force_left_eV_per_angstrom": 0.206, "dopants": {"W": {"effective_coordination_number": 4.36, "oxygen_bond_angstrom": 1.829, "share_of_its_oxygens_on_Si": 0.04, "share_of_its_oxygens_on_Hf": 0.35}, "Yb": {"effective_coordination_number": 5.58, "oxygen_bond_angstrom": 2.201, "share_of_its_oxygens_on_Si": 0.24, "share_of_its_oxygens_on_Hf": 0.24}}, "Si_O_Si_bridges": 45, "oxygens_on_one_Si": 6, "O_O_bonds": 0}, "structure_from_the_learned_potentials": {"cell_angstrom": [10.5, 10.5, 32.0], "elements": "O O O O O Si Si O Si Si Si O Si Si O O O Si O Si Si O O Si Si Si O O O O O Si O O O O O O O O Si O O O Si O O O O O O O O Si O O O Si Si O Si Si Si O Si O Si O O O O O Hf O O O Hf O Hf O O O O O O O Hf O O O Hf Hf O O O O Hf O O O O O O Hf Hf O Hf O Hf O O Hf O O Hf Hf O O Hf O Hf O Hf O Hf O Hf O O Hf O Hf O O Hf O O O O O O O Hf Hf O O O Yb O W O W Yb Yb Yb O O O O O O O O O W Yb Yb O W O O O O O O O O O O W W O O", "tags": "101011000000111100101101001100010011001110100001010111001011010010110110211222221212112212212221212111111112222111222112211211122212121221211211111111111111111111111111111111111111111", "positions_angstrom": [[9.435, 7.433, 10.565], [6.463, 9.793, 5.461], [8.298, 6.079, 12.517], [7.145, 3.904, 5.842], [9.463, 3.265, 14.009], [9.284, 0.837, 9.194], [5.062, 9.721, 6.299], [4.737, 3.018, 6.385], [2.286, 0.317, 6.378], [1.471, 7.931, 7.647], [6.609, 5.971, 8.734], [3.157, 4.156, 8.115], [2.538, 4.97, 12.409], [8.525, 6.136, 10.875], [1.156, 8.132, 9.247], [3.24, 6.392, 12.743], [5.326, 6.929, 8.359], [5.747, 4.28, 6.576], [1.259, 3.344, 15.907], [3.699, 2.698, 7.575], [0.036, 8.615, 10.302], [4.943, 2.524, 11.256], [3.79, 0.089, 5.742], [5.087, 3.326, 12.626], [8.681, 3.822, 6.41], [6.807, 9.943, 8.728], [9.795, 9.993, 9.931], [4.523, 8.516, 12.061], [4.597, 8.189, 6.189], [6.177, 4.528, 8.127], [0.676, 4.201, 8.754], [3.926, 1.768, 10.262], [8.748, 3.639, 8.029], [8.982, 10.395, 5.522], [1.124, 4.645, 13.109], [7.011, 6.131, 10.284], [1.889, 9.407, 7.09], [8.011, 6.479, 8.013], [9.728, 2.207, 9.952], [7.661, 0.782, 9.126], [2.163, 3.99, 9.461], [4.516, 2.015, 8.793], [7.407, 0.738, 14.733], [9.978, 0.842, 7.738], [9.97, 1.032, 6.122], [5.452, 10.163, 7.838], [8.366, 7.775, 5.699], [2.445, 2.488, 10.132], [2.732, 6.909, 7.395], [3.894, 8.02, 14.715], [0.962, 0.732, 5.514], [0.739, 8.52, 18.5], [4.011, 0.207, 10.699], [4.34, 7.455, 13.307], [9.45, 2.54, 5.763], [2.49, 1.681, 7.252], [5.852, 6.806, 13.5], [7.912, 9.303, 6.04], [5.212, 9.782, 11.353], [6.263, 9.339, 10.148], [9.066, 6.73, 6.754], [6.872, 5.6, 13.328], [4.341, 6.862, 7.05], [4.889, 5.607, 6.145], [5.96, 0.759, 13.985], [9.337, 5.275, 6.072], [9.727, 3.7, 9.308], [6.036, 0.114, 12.485], [0.046, 7.358, 7.084], [2.402, 4.963, 10.739], [9.248, 4.765, 10.434], [7.828, 9.237, 7.674], [9.447, 9.422, 24.999], [9.59, 0.632, 20.674], [1.477, 6.268, 18.037], [0.06, 0.672, 24.72], [6.778, 7.672, 26.09], [5.627, 2.422, 26.529], [4.188, 2.42, 25.01], [2.819, 9.414, 26.472], [9.282, 9.039, 22.817], [0.375, 5.923, 26.535], [1.407, 2.188, 22.229], [5.628, 5.926, 26.529], [3.87, 4.055, 20.967], [9.308, 2.743, 22.843], [6.779, 4.173, 26.095], [2.818, 5.917, 26.483], [1.337, 9.491, 22.474], [0.06, 4.171, 24.723], [9.444, 2.423, 25.002], [2.382, 7.64, 22.454], [2.782, 0.671, 24.524], [5.308, 4.17, 24.714], [2.819, 2.413, 26.488], [4.126, 0.697, 21.082], [9.446, 5.923, 24.998], [3.809, 2.433, 22.918], [0.375, 2.42, 26.539], [6.603, 5.877, 22.497], [6.547, 9.366, 22.626], [6.532, 2.564, 22.57], [6.559, 6.292, 18.777], [5.167, 2.504, 21.23], [10.359, 5.774, 21.036], [1.747, 9.731, 14.402], [10.261, 9.333, 21.153], [5.309, 7.669, 24.704], [4.19, 5.918, 25.009], [2.785, 7.658, 24.524], [8.066, 2.426, 26.467], [7.646, 7.744, 22.436], [8.642, 8.054, 20.5], [3.884, 6.097, 22.587], [1.527, 7.668, 26.109], [1.526, 4.167, 26.115], [8.035, 4.172, 24.51], [1.345, 5.864, 22.626], [5.17, 5.776, 20.931], [8.035, 0.676, 24.51], [6.776, 0.673, 26.093], [9.15, 5.96, 22.637], [2.638, 0.611, 22.472], [8.066, 9.423, 26.46], [2.446, 4.108, 22.372], [3.816, 9.329, 22.932], [5.122, 9.41, 21.333], [2.783, 4.16, 24.531], [0.376, 9.42, 26.536], [4.192, 9.419, 25.001], [6.028, 1.825, 19.496], [1.528, 0.668, 26.111], [3.344, 8.317, 20.671], [0.063, 7.673, 24.715], [7.717, 4.117, 22.418], [5.628, 9.422, 26.523], [8.067, 5.926, 26.462], [6.094, 9.805, 19.569], [8.037, 7.67, 24.508], [8.611, 7.799, 17.534], [3.371, 8.409, 17.831], [5.306, 0.672, 24.708], [10.22, 2.451, 21.14], [7.19, 8.137, 19.018], [0.769, 8.975, 11.724], [3.621, 3.874, 12.982], [6.175, 4.494, 12.391], [3.365, 9.659, 15.87], [9.329, 9.416, 13.88], [10.348, 7.322, 17.329], [10.283, 5.848, 16.18], [0.479, 8.878, 13.546], [9.892, 5.403, 14.057], [8.663, 9.939, 15.972], [0.294, 4.221, 17.67], [8.926, 4.037, 20.668], [9.499, 10.466, 17.968], [1.012, 4.177, 20.789], [8.769, 3.7, 17.182], [0.44, 2.304, 18.829], [6.369, 4.209, 20.561], [0.553, 7.146, 13.762], [4.759, 0.234, 14.854], [9.951, 1.176, 15.571], [5.95, 0.674, 18.066], [7.793, 4.594, 18.863], [7.738, 2.908, 15.415], [9.694, 5.794, 18.948], [0.626, 0.504, 18.498], [6.91, 9.683, 17.325], [3.64, 6.162, 19.424], [1.691, 0.321, 17.13], [6.577, 1.934, 16.952], [1.443, 10.431, 20.021], [0.043, 8.478, 15.985], [7.542, 4.986, 14.656], [5.785, 2.428, 13.811], [6.038, 7.642, 20.816], [4.296, 0.438, 17.631], [0.427, 2.358, 14.649], [2.542, 7.532, 19.083], [0.999, 7.485, 20.733], [1.396, 1.616, 13.447]]}, "structure_after_r2SCAN": {"cell_angstrom": [10.5, 10.5, 32.0], "elements": "O O O O O Si Si O Si Si Si O Si Si O O O Si O Si Si O O Si Si Si O O O O O Si O O O O O O O O Si O O O Si O O O O O O O O Si O O O Si Si O Si Si Si O Si O Si O O O O O Hf O O O Hf O Hf O O O O O O O Hf O O O Hf Hf O O O O Hf O O O O O O Hf Hf O Hf O Hf O O Hf O O Hf Hf O O Hf O Hf O Hf O Hf O Hf O O Hf O Hf O O Hf O O O O O O O Hf Hf O O O Yb O W O W Yb Yb Yb O O O O O O O O O W Yb Yb O W O O O O O O O O O O W W O O", "tags": "101011000000111100101101001100010011001110100001010111001011010010110110211222221212112212212221212111111112222111222112211211122212121221211211111111111111111111111111111111111111111", "positions_angstrom": [[9.466, 7.453, 10.521], [6.463, 9.793, 5.461], [8.304, 6.146, 12.469], [7.145, 3.904, 5.842], [9.529, 3.249, 13.798], [9.272, 0.849, 9.192], [5.062, 9.721, 6.299], [4.737, 3.018, 6.385], [2.286, 0.317, 6.378], [1.471, 7.931, 7.647], [6.609, 5.971, 8.734], [3.157, 4.156, 8.115], [2.603, 4.924, 12.413], [8.537, 6.18, 10.836], [1.176, 8.152, 9.235], [3.29, 6.352, 12.736], [5.326, 6.929, 8.359], [5.747, 4.28, 6.576], [1.323, 3.307, 15.81], [3.699, 2.698, 7.575], [0.055, 8.646, 10.277], [4.983, 2.525, 11.208], [3.79, 0.089, 5.742], [5.168, 3.341, 12.561], [8.681, 3.822, 6.41], [6.807, 9.943, 8.728], [9.773, 9.992, 9.896], [4.573, 8.483, 12.023], [4.597, 8.189, 6.189], [6.177, 4.528, 8.127], [0.676, 4.201, 8.754], [3.935, 1.754, 10.26], [8.748, 3.639, 8.029], [8.982, 10.395, 5.522], [1.218, 4.504, 13.132], [7.016, 6.169, 10.272], [1.889, 9.407, 7.09], [8.011, 6.479, 8.013], [9.723, 2.216, 9.955], [7.646, 0.795, 9.118], [2.166, 3.982, 9.463], [4.516, 2.015, 8.793], [7.479, 0.741, 14.614], [9.978, 0.842, 7.738], [9.97, 1.032, 6.122], [5.452, 10.163, 7.838], [8.366, 7.775, 5.699], [2.454, 2.478, 10.128], [2.732, 6.909, 7.395], [3.896, 8.052, 14.656], [0.962, 0.732, 5.514], [0.803, 8.529, 18.155], [4.043, 0.193, 10.686], [4.369, 7.443, 13.279], [9.45, 2.54, 5.763], [2.49, 1.681, 7.252], [5.881, 6.813, 13.525], [7.912, 9.303, 6.04], [5.244, 9.753, 11.315], [6.283, 9.289, 10.116], [9.066, 6.73, 6.754], [6.906, 5.625, 13.283], [4.341, 6.862, 7.05], [4.889, 5.607, 6.145], [6.048, 0.774, 13.854], [9.337, 5.275, 6.072], [9.725, 3.707, 9.309], [6.133, 0.106, 12.374], [0.046, 7.358, 7.084], [2.418, 4.944, 10.747], [9.242, 4.788, 10.419], [7.828, 9.237, 7.674], [9.146, 9.434, 24.629], [9.475, 0.656, 20.334], [1.451, 6.225, 17.779], [-0.241, 0.684, 24.35], [6.478, 7.683, 25.72], [5.326, 2.434, 26.16], [3.887, 2.432, 24.64], [2.518, 9.425, 26.102], [9.014, 9.068, 22.48], [0.074, 5.934, 26.166], [1.174, 2.204, 21.85], [5.327, 5.937, 26.16], [3.645, 4.073, 20.669], [9.053, 2.782, 22.466], [6.479, 4.184, 25.726], [2.517, 5.928, 26.114], [1.092, 9.471, 22.217], [-0.24, 4.182, 24.353], [9.144, 2.434, 24.632], [2.114, 7.657, 22.147], [2.481, 0.682, 24.155], [5.007, 4.182, 24.344], [2.518, 2.424, 26.118], [3.979, 0.696, 20.756], [9.145, 5.934, 24.628], [3.542, 2.418, 22.551], [0.075, 2.431, 26.169], [6.355, 5.902, 22.233], [6.301, 9.315, 22.276], [6.272, 2.651, 22.26], [6.619, 6.379, 18.176], [4.953, 2.527, 20.907], [10.152, 5.825, 20.703], [1.763, 9.756, 14.254], [10.053, 9.349, 20.877], [5.008, 7.68, 24.334], [3.89, 5.93, 24.639], [2.484, 7.67, 24.154], [7.766, 2.437, 26.098], [7.427, 7.736, 22.073], [8.492, 8.054, 20.175], [3.622, 6.091, 22.324], [1.227, 7.679, 25.739], [1.225, 4.179, 25.745], [7.734, 4.184, 24.141], [1.098, 5.86, 22.265], [4.92, 5.793, 20.746], [7.734, 0.688, 24.14], [6.475, 0.684, 25.723], [8.902, 5.979, 22.282], [2.412, 0.597, 22.076], [7.766, 9.434, 26.09], [2.189, 4.087, 22.025], [3.578, 9.354, 22.556], [4.93, 9.382, 20.958], [2.482, 4.171, 24.161], [0.076, 9.431, 26.167], [3.891, 9.43, 24.632], [6.04, 1.834, 19.33], [1.227, 0.68, 25.741], [3.188, 8.24, 20.403], [-0.238, 7.684, 24.345], [7.491, 4.16, 22.056], [5.327, 9.434, 26.153], [7.766, 5.938, 26.092], [5.964, 9.802, 19.264], [7.736, 7.682, 24.138], [8.642, 7.973, 17.238], [3.439, 8.424, 17.594], [5.005, 0.684, 24.338], [10.003, 2.502, 20.792], [7.097, 8.167, 18.641], [0.815, 9.043, 11.661], [3.71, 3.854, 12.974], [6.211, 4.543, 12.314], [3.384, 9.747, 15.707], [9.295, 9.36, 13.655], [10.326, 7.282, 17.088], [10.284, 5.799, 15.955], [0.485, 8.818, 13.474], [9.917, 5.37, 13.896], [8.74, 9.913, 15.746], [0.319, 4.206, 17.506], [8.73, 4.11, 20.298], [9.539, 10.482, 17.708], [0.797, 4.222, 20.402], [8.838, 3.655, 16.994], [0.448, 2.299, 18.626], [6.152, 4.303, 20.22], [0.593, 7.049, 13.453], [4.807, 0.267, 14.671], [10.075, 1.146, 15.275], [5.954, 0.758, 17.835], [7.624, 4.607, 18.48], [7.858, 2.873, 15.226], [9.601, 5.894, 18.587], [0.65, 0.508, 18.289], [6.913, 9.79, 17.064], [3.641, 6.136, 19.062], [1.755, 0.355, 16.942], [6.586, 2.104, 16.794], [1.391, 10.419, 19.867], [0.068, 8.39, 15.648], [7.617, 4.969, 14.566], [5.921, 2.445, 13.701], [5.873, 7.584, 20.402], [4.284, 0.591, 17.38], [0.569, 2.4, 14.426], [2.518, 7.508, 18.767], [0.784, 7.528, 20.426], [1.615, 1.655, 13.277]]}, "run_times": ["melt and quench of 2 cells with the learned potential PET-MAD, 64 runs (183 atoms): 2,363 to 5,221 s each on 4 vCPUs (AMD EPYC, Intel Xeon).", "r²SCAN relaxation in VASP, 128 runs (183 atoms): 1,918 to 6,652 s each on 16 vCPUs (AMD EPYC, Intel Xeon).", "HSE06 single point in VASP, 4 runs (183 atoms): 1,917 to 3,871 s each on 16 vCPUs (AMD EPYC)."]}